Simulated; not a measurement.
{"formula": "Pb3Cd2O8", "space_group": "C2/m", "property": "relaxed structure and formation energy", "method": {"name": "r²SCAN", "program": "dft", "known_error": "On oxides and halides in our tests, it missed measured formation enthalpies by 0.07 eV per atom and volumes by 1% on average. Its competing phases and elements may have used any of our builds. Put on one zero, their energies agreed within 0.13 meV per atom in nine of ten, but about one magnetic run in fifty ended in another state."}, "notes": ["A learned potential took the relaxation's first steps, and DFT finished it. No distortion of lower symmetry was looked for, except any that an order of spins or orbitals brings, so the crystal may be unstable against one.", "The values with spin–orbit coupling rest on a further run, with no atom moved. All the others leave it out. In our tests on four compounds of Pb, formation energies lay 0.12 eV per atom below measured enthalpies on average without the coupling, and 0.03 below with it.", "The hull is built from a list of measured and predicted phases of these elements, in the same method. Most of those were relaxed by a learned potential and then loosely by DFT, which in a few left the potential's cell as it was.", "Without spin–orbit coupling, which lowers free atoms of Tl, Pb, Bi and Po, the cohesive energy is too high.", "A label such as Pb1 counts that element's sites, in the structure's order.", "The formation energy is relative to fcc Pb, hcp Cd and O₂ molecules.", "Our list of phases has no other structure of this formula, so none was compared.", "The gap of an oxide of Zn, Cd, In or tetravalent Sn in r²SCAN is often half the real one."], "caution": "Some of these results are doubtful; see the notes after them.", "structure": {"cell": {"a": 10.837, "b": 6.551, "c": 5.681, "beta": 103.67}, "sites": [["Pb", "2a", 0, 0, 0], ["Pb", "4h", 0, 0.2567, 0.5], ["Cd", "4i", 0.294, 0, 0.9028], ["O", "4i", 0.1039, 0, 0.3781], ["O", "4i", 0.3945, 0, 0.6101], ["O", "8j", 0.1202, 0.2234, 0.8719]], "relaxed_in": "r²SCAN", "before_relaxation": {"source": "a calculated one from the Alexandria database", "space_group": "C2/m", "cell": {"a": 10.995, "b": 6.634, "c": 5.783, "beta": 102.94}, "sites": [["Pb", "2a", 0, 0, 0], ["Pb", "4h", 0, 0.2566, 0.5], ["Cd", "4i", 0.2954, 0, 0.9072], ["O", "4i", 0.1029, 0, 0.3739], ["O", "4i", 0.3939, 0, 0.6098], ["O", "8j", 0.121, 0.2231, 0.8701]]}}, "values": {"formation_energy_eV_per_atom": -1.039, "energy_above_hull_meV_per_atom": 48, "cohesive_energy_eV_per_atom": 3.6, "band_gap_eV": 0.54, "gap_is_direct": true, "least_direct_gap_eV": 0.54, "density_g_per_cm3": 8.26, "volume_Å3_per_atom": 15.07, "magnetic_order": "none", "formation_energy_with_spin_orbit_eV_per_atom": -0.981, "band_gap_with_spin_orbit_eV": 0.56, "least_direct_gap_with_spin_orbit_eV": 0.56, "dimensions_of_bonding": 3, "is_polar": false, "nearest_neighbours_Å": {"Pb–O": 2.14, "Cd–O": 2.19}, "neighbours": {"Pb1": "6 O (2 at 2.18 and 4 at 2.19 Å) [PbO₆ octahedron, angles 83 to 97°]", "Pb2": "6 O (2 at 2.14 and 4 at 2.22 Å) [PbO₆ octahedron, angles 82 to 97°]", "Cd": "5 O (1 at 2.19, 2 at 2.29 and 2 at 2.36 Å) [distorted CdO₅ square pyramid]", "O1": "3 Pb (1 at 2.18 and 2 at 2.22 Å)", "O2": "2 Pb at 2.14 Å and 1 Cd at 2.19 Å", "O3": "2 Pb at 2.19 and 2.22 Å and 2 Cd at 2.29 and 2.36 Å"}, "shortest_distances_of_other_pairs_Å": {"Pb–Pb": 3.19, "Pb–Cd": 3.36, "Cd–Cd": 3.65}, "lowest_mixture_of_other_formulas": [{"formula": "PbCdO3", "space_group": "R-3", "share_of_atoms": 0.769, "formation_energy_eV_per_atom": -1.124, "structure_is_by_analogy": true}, {"formula": "PbO2", "space_group": "P4_2/mnm", "share_of_atoms": 0.231, "formation_energy_eV_per_atom": -0.964, "structure_is_from": "the Materials Project"}], "energy_above_that_mixture_meV_per_atom": 48}, "notes_on_the_results": {"notes": ["With a gap as narrow as this crystal's, r²SCAN can put the wrong valley lowest, as it does in Ge.", "Through its 6 O, Pb1 shares edges with 4 Pb and 2 Cd, and corners with 4 Cd. Through its 6 O, Pb2 shares edges with 4 Pb, and corners with 6 Cd. Through its 5 O, Cd shares edges with 1 Pb and 2 Cd, and corners with 8 Pb.", "The relaxed crystal is itself among the listed phases, one from Alexandria.", "No moments survive from a start with parallel spins.", "The band gap is direct, at Γ.", "Spin–orbit coupling changes the gap by at most a third, and on average narrows the direct gaps by under a third of the least one, so the bands are taken not to be inverted by it."]}, "run_times": {"relaxation_and_ground_state": ["The learned potential PET-MAD, first guess at the structure, which DFT may not use (13 atoms): 13 s on 4 vCPUs (Intel Xeon).", "r²SCAN single point, 4 runs (13 atoms): from 8 s (72 k-points) to 25 s (216 k-points) on 4 vCPUs, summing to 68 s.", "r²SCAN relaxation (13 atoms, 105 k-points, 6 steps): 56 s on 4 vCPUs (Intel Xeon).", "r²SCAN single point with band energies, 2 runs (13 atoms, 135 k-points): 9 s (bands at 11 k-points) and 49 s (bands at 164 k-points) on 4 vCPUs.", "r²SCAN+SOC single point with band energies (13 atoms, 72 k-points, bands at 10 k-points): 6 s on 16 vCPUs (AMD EPYC).", "r²SCAN+SOC single point with band energies (13 atoms, 72 k-points, with a search for the band edges over many further k-points): 24 s on 4 vCPUs (AMD EPYC 9R45).", "Together these used 16 vCPU-minutes."]}}